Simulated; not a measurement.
{"material": "amorphous Al₉₃Hf₇ oxide", "family": "amorphous high-κ oxides", "design": {"base": "Al", "second": "Hf", "second_percent": 7, "third": null, "third_percent": 0, "fourth": null, "fourth_percent": 0, "nitrogen": 0}, "nominal_atomic_percent": {"Al": 36.69, "Hf": 2.76, "O": 60.55}, "method": "One cell of this glass, which learned potentials quenched from the melt and DFT then relaxed. One cell's values scatter about the glass's. Springs kept the hot anions from pairing. So fast a quench leaves more disorder than a real glass has, and the composition may really crystallise or unmix. VASP then calculated the cells in r²SCAN+rVV10 at one k-point, without spin. A cell counts as relaxed if no force is over 0.15 eV/Å. A learned potential proposes how the ions follow a strain or a field, and directions in which it slides are pinned. That can leave one cell's modulus a fifth too high. The moduli are Voigt's averages, an upper bound. Neighbours are counted within 1.32 times the cation's usual distance to its three nearest anions, and their means are over the cations. The mean bond length averages each kind of bond's median. The formation energy is from the elements' crystals and molecules, whose runs had their own cutoff and k-meshes, with no correction. The electrons' responses are plain r²SCAN's. The spectrum is of independent electrons on a finer mesh, with the empty bands raised by HSE06's shift. Tauc's line is fitted where α is 30,000 to 200,000 per cm, and no gap is given where it ends well below the cells' lowest transitions. The index is at 633 nm, from ε∞ in a finite field, with that spectrum's dispersion.", "check_against_measurements": {"summary": "Against measurements on dense films and bulk glasses of oxides and oxynitrides, this method's mean error, and its root-mean-square error in a change, were: density 1% low and 5% (45 cases); Young's modulus 18% low and 21% (29 cases); index 1% high and 3% (34 cases); dielectric constant κ 3% low and 37% (76 cases); Tauc gap 13% low and 23% (31 cases, and 1 with no value). Over amorphous materials of all sorts, they were 1% high and 2% for 50 bond lengths, and 1% high and 13% for 53 coordination numbers. No formation energy or thermal conductivity was compared.", "properties": {"density": {"bar": "met", "least_change_taken_as_resolved": "12%"}, "Young's modulus": {"bar": "missed, with an error in a change of 21% (23% among films), against a bar of 11% and 64% for predicting no change", "least_change_taken_as_resolved": "26%"}, "refractive index": {"bar": "missed, with an error in a change of 4.1% among films, against a bar of 3.5% and 19% for predicting no change", "least_change_taken_as_resolved": "7%"}, "dielectric constant κ": {"bar": "missed, with an error in a change of 37% (45% among films), against a bar of 15% and 90% for predicting no change", "least_change_taken_as_resolved": "57%"}, "Tauc gap": {"bar": "missed, with an error in a change of 23%, against a bar of 9% and 39% for predicting no change", "least_change_taken_as_resolved": "26%"}, "mean bond length": {"bar": "missed, with an error in a change of 2.7% among films, against a bar of 2% and 22% for predicting no change", "least_change_taken_as_resolved": "4%"}, "mean coordination number": {"bar": "missed, with an error in a change of 13% (15% among films), against a bar of 10% and 69% for predicting no change", "least_change_taken_as_resolved": "17%"}}}, "atoms_in_the_cell": {"Al": 38, "Hf": 2, "O": 61}, "density_g_per_cm3": 3.603, "youngs_modulus_gpa": 172.558, "mean_coordination": 4.625, "mean_bond_length_angstrom": 1.83, "formation_energy_ev_per_atom": -3.239, "static_dielectric_constant": 7.911, "refractive_index": 1.703, "tauc_gap_ev": 5.735, "bulk_modulus_gpa": 127.852, "shear_modulus_gpa": 67.667, "electronic_dielectric_constant": 2.855, "hse06_gap_between_levels_at_gamma_ev": 5.388, "failures": [], "structure_from_the_learned_potential": {"cubic_cell_side_angstrom": 10.284, "positions_angstrom": {"Al": [[4.986, 6.153, 1.671], [10.145, 0.416, 5.429], [0.988, 2.919, 7.48], [3.041, 0.128, 6.221], [4.413, 5.264, 4.581], [2.424, 7.144, 2.668], [8.999, 8.912, 0.144], [7.673, 6.08, 0.064], [0.035, 5.633, 8.931], [1.677, 4.057, 3.36], [10.067, 7.725, 4.439], [10.23, 5.105, 5.832], [8.982, 3.092, 4.001], [2.246, 9.645, 3.762], [8.233, 2.003, 6.799], [9.993, 0.765, 2.241], [5.777, 1.159, 2.352], [0.049, 6.368, 1.632], [8.375, 9.269, 7.335], [7.664, 5.872, 3.271], [3.899, 0.681, 9.385], [9.957, 1.205, 9.637], [7.462, 9.749, 4.685], [4.398, 2.529, 4.178], [4.995, 9.339, 3.628], [8.065, 6.254, 7.127], [4.114, 9.028, 0.954], [0.888, 3.452, 0.452], [3.659, 7.641, 7.025], [6.846, 4.233, 5.85], [6.05, 8.478, 8.852], [2.514, 6.611, 9.952], [6.618, 3.68, 1.776], [0.932, 8.761, 8.131], [5.999, 7.246, 5.796], [5.225, 5.768, 8.441], [3.855, 3.865, 0.014], [2.664, 1.336, 1.602]], "Hf": [[4.286, 2.669, 7.211], [6.868, 2.623, 9.356]], "O": [[7.762, 7.833, 6.504], [10.054, 1.907, 6.569], [2.38, 4.788, 10.131], [7.772, 9.016, 9.001], [0.256, 3.933, 4.507], [1.058, 7.087, 8.818], [8.641, 6.046, 8.71], [2.892, 10.218, 0.426], [4.002, 7.195, 0.645], [7.076, 3.251, 7.433], [4.911, 4.089, 8.846], [8.468, 5.135, 5.861], [6.335, 5.762, 7.039], [1.514, 7.288, 1.063], [9.967, 2.015, 0.937], [1.791, 3.007, 1.938], [6.369, 5.685, 4.513], [1.579, 0.308, 5.188], [3.998, 6.243, 3.113], [3.523, 2.187, 0.156], [1.32, 5.642, 2.782], [0.244, 4.552, 7.515], [0.854, 2.466, 9.171], [4.851, 9.413, 9.605], [4.962, 4.468, 1.214], [3.422, 8.726, 2.63], [5.506, 9.693, 1.864], [7.367, 4.308, 0.153], [8.998, 7.214, 0.621], [6.59, 2.003, 1.0], [7.8, 2.81, 5.224], [5.365, 1.531, 8.651], [8.122, 4.165, 2.829], [8.474, 1.551, 8.715], [7.77, 0.302, 6.313], [9.545, 1.438, 3.82], [4.212, 6.613, 5.714], [4.132, 1.502, 5.599], [2.451, 8.863, 7.236], [1.337, 8.111, 3.761], [9.218, 6.706, 3.219], [3.939, 1.296, 2.864], [3.235, 3.925, 4.108], [0.174, 6.796, 5.861], [0.089, 9.718, 9.497], [1.41, 0.38, 2.516], [3.741, 9.378, 4.924], [6.237, 6.798, 9.489], [9.2, 9.3, 4.538], [10.07, 9.461, 6.986], [6.29, 0.468, 3.909], [5.098, 3.844, 5.638], [6.306, 8.36, 4.439], [5.347, 8.278, 7.221], [3.075, 0.963, 7.822], [2.549, 3.447, 7.017], [8.906, 9.939, 1.491], [5.796, 2.917, 3.163], [3.635, 6.548, 8.424], [10.216, 4.97, 0.342], [6.753, 6.278, 1.799]]}}, "structure_relaxed_by_dft": {"cubic_cell_side_angstrom": 10.282, "positions_angstrom": {"Al": [[4.99, 6.163, 1.673], [10.146, 0.42, 5.427], [0.992, 2.913, 7.475], [3.043, 0.129, 6.222], [4.411, 5.257, 4.577], [2.426, 7.139, 2.661], [8.996, 8.909, 0.146], [7.671, 6.083, 0.064], [0.034, 5.626, 8.926], [1.674, 4.057, 3.358], [10.069, 7.725, 4.438], [10.23, 5.1, 5.832], [8.979, 3.089, 3.996], [2.252, 9.641, 3.76], [8.226, 2.005, 6.801], [9.989, 0.759, 2.243], [5.775, 1.161, 2.353], [0.05, 6.368, 1.626], [8.373, 9.272, 7.331], [7.665, 5.875, 3.272], [3.896, 0.686, 9.388], [9.955, 1.206, 9.639], [7.461, 9.742, 4.683], [4.4, 2.529, 4.184], [4.993, 9.332, 3.623], [8.064, 6.256, 7.124], [4.106, 9.023, 0.947], [0.893, 3.45, 0.447], [3.65, 7.638, 7.018], [6.848, 4.232, 5.849], [6.047, 8.479, 8.85], [2.511, 6.608, 9.942], [6.62, 3.682, 1.772], [0.929, 8.759, 8.131], [5.991, 7.24, 5.792], [5.227, 5.77, 8.436], [3.859, 3.866, 0.021], [2.659, 1.34, 1.607]], "Hf": [[4.292, 2.669, 7.213], [6.87, 2.626, 9.357]], "O": [[7.76, 7.836, 6.497], [10.052, 1.907, 6.567], [2.38, 4.782, 10.128], [7.77, 9.014, 8.997], [0.254, 3.931, 4.503], [1.052, 7.082, 8.81], [8.635, 6.039, 8.709], [2.885, 10.221, 0.43], [3.996, 7.192, 0.647], [7.066, 3.254, 7.432], [4.917, 4.091, 8.852], [8.468, 5.137, 5.858], [6.334, 5.763, 7.035], [1.515, 7.289, 1.056], [9.972, 2.011, 0.943], [1.791, 3.007, 1.937], [6.365, 5.68, 4.511], [1.583, 0.304, 5.184], [3.998, 6.244, 3.114], [3.533, 2.189, 0.169], [1.323, 5.641, 2.775], [0.238, 4.543, 7.515], [0.857, 2.465, 9.167], [4.843, 9.414, 9.599], [4.97, 4.477, 1.215], [3.423, 8.722, 2.628], [5.499, 9.693, 1.86], [7.373, 4.31, 0.154], [8.995, 7.213, 0.622], [6.59, 2.0, 1.001], [7.801, 2.812, 5.223], [5.361, 1.533, 8.654], [8.119, 4.165, 2.827], [8.476, 1.554, 8.708], [7.76, 0.303, 6.309], [9.547, 1.436, 3.822], [4.206, 6.598, 5.718], [4.132, 1.499, 5.599], [2.455, 8.87, 7.246], [1.343, 8.106, 3.761], [9.219, 6.704, 3.218], [3.935, 1.289, 2.872], [3.232, 3.922, 4.108], [0.181, 6.792, 5.858], [0.087, 9.716, 9.496], [1.407, 0.376, 2.518], [3.741, 9.369, 4.927], [6.237, 6.801, 9.487], [9.2, 9.298, 4.539], [10.069, 9.462, 6.983], [6.294, 0.465, 3.905], [5.1, 3.837, 5.633], [6.303, 8.353, 4.436], [5.341, 8.267, 7.221], [3.07, 0.974, 7.82], [2.553, 3.46, 7.02], [8.897, 9.935, 1.493], [5.788, 2.917, 3.156], [3.636, 6.552, 8.426], [10.212, 4.966, 0.342], [6.756, 6.283, 1.799]]}}, "run_times": ["melt and quench on the learned potential PET-MAD-S 1.6 (with VASP's single points, to correct its pressure), 6 runs (99 to 101 atoms): 2,658 to 2,806 s each on 4 vCPUs (Intel Xeon).", "r²SCAN+rVV10 relaxation in VASP, 6 runs (99 to 101 atoms): 201 to 369 s each on 16 vCPUs (AMD EPYC, Intel Xeon).", "r²SCAN response to a field in VASP, 4 runs (99 to 101 atoms): 625 to 837 s each on 16 vCPUs (AMD EPYC, Intel Xeon).", "r²SCAN+rVV10 force constants in VASP, 4 runs (99 to 101 atoms): 430 to 597 s each on 16 vCPUs (AMD EPYC).", "r²SCAN+rVV10 elastic constants in VASP, 6 runs (99 to 101 atoms): 553 to 894 s each on 16 vCPUs (AMD EPYC, Intel Xeon).", "HSE06 levels in VASP, 4 runs (99 to 101 atoms): 108 to 145 s each on 16 vCPUs (AMD EPYC, Intel Xeon).", "r²SCAN optical spectrum in VASP, 4 runs (99 to 101 atoms): 299 to 478 s each on 16 vCPUs (AMD EPYC, Intel Xeon)."]}